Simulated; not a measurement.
{"material": "amorphous La₄₀Zr₃₂Hf₂₈ oxynitride with 22% N", "family": "amorphous high-κ oxides", "design": {"base": "Zr", "second": "Hf", "second_percent": 28, "third": "La", "third_percent": 40, "fourth": null, "fourth_percent": 0, "nitrogen": 22}, "nominal_atomic_percent": {"Hf": 10.68, "La": 15.26, "N": 13.61, "O": 48.25, "Zr": 12.21}, "method": "One cell of this glass, which learned potentials quenched from the melt and DFT then relaxed. One cell's values scatter about the glass's. Springs kept the hot anions from pairing. So fast a quench leaves more disorder than a real glass has, and the composition may really crystallise or unmix. VASP then calculated the cells in r²SCAN+rVV10 at one k-point, without spin. A cell counts as relaxed if no force is over 0.15 eV/Å. A learned potential proposes how the ions follow a strain or a field, and directions in which it slides are pinned. That can leave one cell's modulus a fifth too high. The moduli are Voigt's averages, an upper bound. Neighbours are counted within 1.32 times the cation's usual distance to its three nearest anions, and their means are over the cations. The mean bond length averages each kind of bond's median. The formation energy is from the elements' crystals and molecules, whose runs had their own cutoff and k-meshes, with no correction. The electrons' responses are plain r²SCAN's. The spectrum is of independent electrons on a finer mesh, with the empty bands raised by HSE06's shift. Tauc's line is fitted where α is 30,000 to 200,000 per cm, and no gap is given where it ends well below the cells' lowest transitions. The index is at 633 nm, from ε∞ in a finite field, with that spectrum's dispersion.", "check_against_measurements": {"summary": "Against measurements on dense films and bulk glasses of oxides and oxynitrides, this method's mean error, and its root-mean-square error in a change, were: density 1% low and 5% (45 cases); Young's modulus 18% low and 21% (29 cases); index 1% high and 3% (34 cases); dielectric constant κ 3% low and 37% (76 cases); Tauc gap 13% low and 23% (31 cases, and 1 with no value). Over amorphous materials of all sorts, they were 1% high and 2% for 50 bond lengths, and 1% high and 13% for 53 coordination numbers. No formation energy or thermal conductivity was compared.", "properties": {"density": {"bar": "met", "least_change_taken_as_resolved": "12%"}, "Young's modulus": {"bar": "missed, with an error in a change of 21% (23% among films), against a bar of 11% and 64% for predicting no change", "least_change_taken_as_resolved": "26%"}, "refractive index": {"bar": "missed, with an error in a change of 4.1% among films, against a bar of 3.5% and 19% for predicting no change", "least_change_taken_as_resolved": "7%"}, "dielectric constant κ": {"bar": "missed, with an error in a change of 37% (45% among films), against a bar of 15% and 90% for predicting no change", "least_change_taken_as_resolved": "57%"}, "Tauc gap": {"bar": "missed, with an error in a change of 23%, against a bar of 9% and 39% for predicting no change", "least_change_taken_as_resolved": "26%"}, "mean bond length": {"bar": "missed, with an error in a change of 2.7% among films, against a bar of 2% and 22% for predicting no change", "least_change_taken_as_resolved": "4%"}, "mean coordination number": {"bar": "missed, with an error in a change of 13% (15% among films), against a bar of 10% and 69% for predicting no change", "least_change_taken_as_resolved": "17%"}}}, "known_limit": "In the comparison with measurements, five of nine films with much La or Zr had a calculated κ of 1.6 to 1.8 times the measured one, though two of LaLuO₃ had a third too little. So a rise in κ that comes from adding either may not be real.", "atoms_in_the_cell": {"Hf": 11, "La": 16, "N": 14, "O": 49, "Zr": 12}, "density_g_per_cm3": 6.644, "youngs_modulus_gpa": 89.917, "mean_coordination": 6.0, "mean_bond_length_angstrom": 2.273, "formation_energy_ev_per_atom": -3.219, "bulk_modulus_gpa": 74.569, "shear_modulus_gpa": 34.609, "failures": [], "structure_from_the_learned_potential": {"cubic_cell_side_angstrom": 11.588, "positions_angstrom": {"Hf": [[1.862, 11.016, 8.493], [3.966, 2.967, 7.976], [4.519, 4.649, 10.566], [5.46, 7.185, 3.301], [1.512, 8.026, 6.648], [3.536, 4.33, 2.542], [6.822, 6.845, 0.514], [11.238, 8.155, 4.131], [7.369, 0.399, 11.164], [6.39, 3.809, 1.401], [8.791, 5.681, 2.802]], "La": [[10.129, 2.109, 6.219], [6.831, 3.848, 4.95], [10.449, 5.657, 7.105], [7.575, 4.009, 9.015], [4.792, 9.611, 5.792], [7.815, 8.898, 9.269], [10.167, 8.804, 1.104], [9.567, 2.304, 1.607], [7.607, 7.269, 6.137], [2.108, 6.989, 0.748], [4.124, 1.172, 2.28], [0.437, 4.298, 3.791], [6.837, 0.598, 7.336], [4.106, 8.293, 9.103], [7.485, 10.388, 3.334], [11.501, 0.088, 3.508]], "N": [[3.26, 6.242, 10.261], [3.045, 3.163, 9.959], [3.291, 10.73, 9.991], [4.347, 3.519, 0.762], [0.257, 6.85, 5.479], [3.266, 9.204, 0.974], [9.807, 9.56, 10.295], [6.465, 5.004, 11.209], [0.437, 4.367, 10.391], [11.556, 7.358, 11.334], [0.856, 6.881, 8.275], [6.273, 8.361, 1.867], [6.761, 5.766, 2.322], [0.774, 8.316, 2.432]], "O": [[9.053, 11.572, 7.242], [2.299, 2.666, 2.645], [7.575, 10.437, 0.69], [5.925, 8.273, 10.746], [9.282, 8.504, 7.338], [11.42, 0.227, 5.842], [7.247, 2.105, 0.724], [0.339, 9.568, 7.68], [7.919, 5.511, 7.485], [8.793, 6.821, 0.566], [5.294, 10.822, 2.561], [0.929, 9.946, 10.127], [5.964, 8.643, 7.613], [10.382, 4.871, 1.815], [3.968, 6.287, 2.199], [4.706, 3.434, 6.148], [2.712, 1.065, 0.268], [7.734, 2.558, 6.647], [3.111, 1.055, 8.087], [5.333, 0.272, 0.027], [5.251, 3.276, 3.183], [5.561, 5.947, 5.107], [11.351, 3.977, 5.896], [9.312, 1.083, 10.708], [1.278, 9.367, 4.895], [5.547, 1.884, 9.019], [10.871, 2.29, 3.694], [9.809, 6.534, 9.487], [8.071, 3.607, 2.82], [0.22, 0.815, 9.134], [3.356, 7.133, 6.792], [9.566, 7.557, 3.094], [5.193, 4.495, 8.659], [2.913, 9.648, 7.411], [2.717, 4.947, 4.367], [9.999, 9.736, 4.66], [8.733, 5.499, 4.789], [2.583, 4.405, 7.422], [1.785, 4.769, 1.411], [3.893, 8.337, 4.079], [7.058, 11.058, 9.423], [6.279, 11.289, 5.296], [9.967, 3.369, 8.247], [6.53, 8.514, 4.581], [9.349, 0.114, 2.618], [9.343, 3.811, 10.879], [0.086, 2.073, 0.221], [11.574, 10.846, 0.78], [2.176, 11.208, 2.548]], "Zr": [[4.033, 1.032, 10.208], [1.862, 3.075, 0.22], [2.417, 9.295, 3.105], [1.832, 5.266, 9.129], [10.807, 11.26, 10.552], [11.216, 8.148, 9.487], [2.054, 10.661, 0.224], [10.387, 5.621, 11.247], [3.775, 5.321, 5.946], [10.313, 10.237, 6.589], [5.326, 9.724, 0.781], [10.801, 2.741, 9.943]]}}, "structure_relaxed_by_dft": {"cubic_cell_side_angstrom": 11.61, "positions_angstrom": {"Hf": [[1.857, 11.056, 8.482], [3.944, 2.973, 7.987], [4.527, 4.658, 10.585], [5.467, 7.195, 3.307], [1.512, 8.056, 6.669], [3.547, 4.34, 2.548], [6.841, 6.843, 0.518], [11.263, 8.183, 4.135], [7.393, 0.391, 11.206], [6.401, 3.802, 1.4], [8.81, 5.696, 2.799]], "La": [[10.172, 2.101, 6.262], [6.835, 3.878, 4.946], [10.466, 5.651, 7.133], [7.584, 4.018, 9.036], [4.783, 9.604, 5.789], [7.82, 8.961, 9.267], [10.169, 8.843, 1.107], [9.583, 2.292, 1.619], [7.629, 7.289, 6.141], [2.111, 6.999, 0.751], [4.123, 1.175, 2.269], [0.454, 4.251, 3.785], [6.851, 0.609, 7.329], [4.108, 8.337, 9.133], [7.507, 10.376, 3.349], [11.528, 0.061, 3.532]], "N": [[3.275, 6.273, 10.269], [3.046, 3.187, 9.969], [3.297, 10.76, 9.981], [4.352, 3.493, 0.76], [0.233, 6.891, 5.51], [3.275, 9.227, 0.963], [9.826, 9.595, 10.299], [6.481, 5.004, 11.236], [0.447, 4.381, 10.4], [11.577, 7.393, 11.371], [0.841, 6.906, 8.288], [6.31, 8.372, 1.879], [6.762, 5.767, 2.328], [0.758, 8.364, 2.42]], "O": [[9.059, 11.578, 7.261], [2.294, 2.681, 2.652], [7.588, 10.437, 0.707], [5.957, 8.284, 10.767], [9.306, 8.51, 7.369], [11.465, 0.209, 5.887], [7.253, 2.092, 0.733], [0.342, 9.569, 7.691], [7.933, 5.541, 7.527], [8.811, 6.801, 0.606], [5.284, 10.832, 2.583], [0.939, 9.979, 10.115], [5.98, 8.675, 7.621], [10.427, 4.885, 1.845], [3.992, 6.285, 2.173], [4.719, 3.479, 6.175], [2.719, 1.063, 0.253], [7.775, 2.553, 6.596], [3.102, 1.07, 8.09], [5.347, 0.254, 0.025], [5.25, 3.269, 3.185], [5.566, 5.971, 5.119], [11.382, 3.981, 5.901], [9.324, 1.084, 10.742], [1.294, 9.388, 4.895], [5.552, 1.894, 9.016], [10.889, 2.263, 3.706], [9.831, 6.547, 9.533], [8.089, 3.626, 2.806], [0.2, 0.819, 9.112], [3.357, 7.155, 6.84], [9.579, 7.58, 3.122], [5.2, 4.489, 8.689], [2.913, 9.684, 7.404], [2.732, 4.952, 4.368], [10.03, 9.767, 4.678], [8.719, 5.523, 4.79], [2.58, 4.43, 7.44], [1.812, 4.782, 1.404], [3.876, 8.306, 4.081], [7.059, 11.108, 9.447], [6.294, 11.27, 5.322], [9.972, 3.377, 8.271], [6.533, 8.512, 4.582], [9.369, 0.096, 2.615], [9.38, 3.821, 10.927], [0.098, 2.066, 0.203], [11.597, 10.852, 0.773], [2.178, 11.23, 2.577]], "Zr": [[4.06, 1.033, 10.222], [1.874, 3.08, 0.219], [2.429, 9.307, 3.095], [1.83, 5.308, 9.145], [10.837, 11.297, 10.563], [11.223, 8.166, 9.512], [2.053, 10.678, 0.211], [10.419, 5.638, 11.29], [3.774, 5.346, 5.963], [10.336, 10.253, 6.617], [5.352, 9.74, 0.805], [10.818, 2.753, 9.973]]}}, "run_times": ["melt and quench on the learned potential PET-MAD-S 1.6 (with VASP's single points, to correct its pressure), 6 runs (97 to 102 atoms): 5,300 to 6,584 s each on 4 vCPUs (AMD EPYC, Intel Xeon).", "r²SCAN+rVV10 relaxation in VASP, 6 runs (97 to 102 atoms): 412 to 805 s each on 16 vCPUs (AMD EPYC, Intel Xeon).", "r²SCAN response to a field in VASP, 4 runs (97 to 102 atoms): 2,368 to 4,978 s each on 16 vCPUs (AMD EPYC, Intel Xeon).", "r²SCAN+rVV10 force constants in VASP, 4 runs (97 to 102 atoms): 975 to 1,691 s each on 16 vCPUs (AMD EPYC).", "r²SCAN+rVV10 elastic constants in VASP, 6 runs (97 to 102 atoms): 1,676 to 3,896 s each on 16 vCPUs (AMD EPYC, Intel Xeon).", "HSE06 levels in VASP, 4 runs (97 to 102 atoms): 441 to 666 s each on 16 vCPUs (AMD EPYC).", "r²SCAN optical spectrum in VASP, 4 runs (97 to 102 atoms): 1,151 to 1,891 s each on 16 vCPUs (AMD EPYC)."]}